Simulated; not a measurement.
{"material": "amorphous SiO₂/largely crystalline HfO₂ with an oxide layer of 75% Ga and 25% Ti", "family": "dipole layers between amorphous silica and largely crystalline hafnia", "design": {"dopant": "Ga", "codopant": "Ti", "share": 25}, "added_cations_1e14_per_cm2": {"Ga": 5.44, "Ti": 1.81}, "method": "Learned potentials made this structure. NEP89 quenched the two films, and PET-MAD relaxed them, and then, with every mass set to 25 u, melted the middle of the stack at 5000 K, held it at 3200 K for 4.5 ps, cooled it to 1400 K in 9 ps and then to 100 K, and relaxed it. r²SCAN at 500 eV (PAW, Γ point, dipole correction) then relaxed it for up to 12 steps, towards 0.12 eV/Å. Atoms tagged 0 stayed where the potentials put them, and those tagged 2 moved as one body. The undoped stacks' and crystalline oxides' values were calculated beforehand in the DFT code, with the same PAW files. A threshold shift is the vacuum step of a blank, which is the same stack with a layer of HfO₂, less this stack's.", "check_against_measurements": "This method missed its check: for six elements, differences between mean shifts were 0.32 V off, where 0.25 was allowed and predicting no change gives 0.44. That supports a large change's direction, and not its size. The other quantities are unchecked. No measured shift was compared for Ga. Measured with Ti alone, in other stacks: about +0.25 V for 1 nm of its oxide (Maeng et al., Applied Physics Letters 96, 082905, 2010).", "limits": "There is no silicon channel, gate metal or fixed charge, and the layer was put at the interface by hand. The potentials have no explicit long-range electrostatics. PET-MAD's energies favour large dipoles more than r²SCAN's do, so it probably exaggerates differences between layers. The slab's free faces can set its gap. The melt's height is fixed by an assumed volume for each oxide, which the added thickness mostly repeats.", "note": "This is one small glass. Its step scatters from glass to glass by 0.6 to 1.2 V, depending on the layer, so only the mean of many is a prediction. A state's shares are as the DFT code divides it among the atoms, and another division would give other shares.", "zero_of_the_shifts": "The blank only adds HfO₂ to HfO₂, which should shift nothing, yet its vacuum step lies 0.26 ± 0.05 V from that of the stack with no layer, for an unknown cause. So the zero of these shifts is unsure by about that much, and those from the blank were mostly more negative than the measured ones.", "threshold_shift_of_all_cells_V": {"mean": 0.077, "standard_error": 0.066, "cells": 128, "mean_from_the_stack_with_no_layer": 0.342}, "r2SCAN": {"vacuum_step_hafnia_less_silica_eV": -1.911, "slab_gap_eV": 3.392, "highest_filled_state_shares": {"O": 0.95, "Si": 0.02, "Hf": 0.01, "Ga": 0.01, "Ti": 0.0}, "lowest_empty_state_shares": {"O": 0.26, "Si": 0.0, "Hf": 0.08, "Ga": 0.04, "Ti": 0.62}, "threshold_shift_V": 0.07, "largest_force_left_eV_per_angstrom": 0.11, "dopants": {"Ga": {"effective_coordination_number": 4.31, "oxygen_bond_angstrom": 1.88, "share_of_its_oxygens_on_Si": 0.33, "share_of_its_oxygens_on_Hf": 0.74}, "Ti": {"effective_coordination_number": 4.05, "oxygen_bond_angstrom": 1.849, "share_of_its_oxygens_on_Si": 0.33, "share_of_its_oxygens_on_Hf": 0.67}}, "Si_O_Si_bridges": 41, "oxygens_on_one_Si": 14, "O_O_bonds": 0}, "structure_from_the_learned_potentials": {"cell_angstrom": [10.5, 10.5, 29.0], "elements": "O Si O Si O O Si Si O Si O Si O O O O Si O O O O Si Si O O O Si O O O O O Si O O O O Si O O O O Si O O Si Si Si O O O Si O O Si O O O O O O Si Si O O O O O Si Si Si Si O Hf O O Hf O O O Hf Hf O O O Hf O Hf O Hf O O Hf O O O O Hf O O O O O Hf Hf O O Hf Hf O O Hf Hf O Hf O O Hf O O O O O O O O Hf O Hf O Hf O O O O O O Hf O O O Hf Hf Hf O O Ga O O Ti Ga O O Ga O Ti Ga O O Ga O O O O Ga", "tags": "001110000111110001010111100110010101011101101011111100110110000000000011112222222112121111212222121111112121222222222121111222211122121211112111111111111111111111111", "positions_angstrom": [[10.264, 2.8, 5.583], [2.263, 7.018, 7.128], [5.038, 5.163, 12.232], [6.873, 10.338, 12.273], [3.55, 6.909, 11.123], [3.798, 2.827, 8.372], [10.419, 5.594, 7.623], [8.931, 3.667, 6.092], [3.517, 6.931, 6.124], [6.071, 4.606, 11.146], [4.38, 1.033, 10.234], [4.081, 2.582, 9.942], [9.684, 2.473, 12.511], [3.928, 9.062, 9.88], [2.628, 7.058, 8.708], [5.298, 7.05, 7.948], [6.586, 6.3, 8.54], [6.956, 9.195, 13.415], [7.691, 7.498, 8.606], [9.182, 6.845, 10.953], [1.378, 5.684, 6.944], [6.52, 7.677, 13.827], [4.011, 6.37, 12.567], [8.313, 0.398, 11.814], [0.264, 0.486, 10.96], [4.754, 1.205, 6.431], [3.985, 2.627, 6.768], [6.209, 9.695, 10.943], [3.014, 6.891, 15.848], [5.816, 10.239, 8.402], [1.142, 0.468, 6.213], [1.503, 3.396, 13.473], [9.658, 3.0, 8.653], [7.577, 2.335, 19.78], [2.437, 2.69, 6.22], [2.671, 2.956, 16.281], [10.167, 6.987, 8.399], [9.126, 6.764, 12.586], [5.399, 3.407, 10.318], [0.376, 0.03, 15.028], [7.506, 3.908, 5.306], [1.469, 8.526, 10.682], [5.101, 10.135, 9.875], [3.308, 9.922, 7.523], [9.108, 2.294, 9.984], [5.055, 7.336, 6.361], [0.454, 9.654, 10.072], [9.081, 7.565, 9.477], [6.456, 5.745, 10.052], [5.984, 1.03, 12.838], [9.454, 9.087, 9.815], [2.644, 2.664, 12.483], [1.452, 8.335, 6.619], [1.031, 9.946, 8.62], [2.864, 7.895, 10.084], [2.809, 3.012, 10.904], [5.306, 8.948, 6.137], [2.162, 1.177, 12.9], [7.391, 4.0, 11.902], [5.923, 6.235, 5.495], [10.247, 4.506, 8.805], [1.723, 9.815, 7.198], [6.281, 4.722, 6.067], [6.855, 5.044, 7.556], [4.933, 3.802, 6.139], [8.547, 2.899, 7.475], [9.44, 5.187, 6.402], [0.447, 2.175, 8.068], [0.943, 2.064, 6.498], [4.836, 10.209, 7.096], [1.54, 6.519, 16.328], [9.47, 1.413, 11.32], [0.218, 2.417, 16.16], [7.015, 3.197, 15.997], [0.653, 6.398, 23.631], [0.648, 8.839, 23.693], [9.403, 2.451, 23.27], [2.399, 6.447, 21.672], [4.149, 6.396, 23.63], [2.4, 1.199, 21.688], [2.399, 7.693, 23.261], [2.227, 6.425, 19.606], [8.56, 9.495, 15.848], [9.399, 9.172, 21.879], [8.229, 2.181, 17.282], [5.902, 2.451, 23.27], [0.664, 7.983, 16.482], [6.071, 0.983, 19.575], [2.82, 8.0, 18.435], [1.078, 9.317, 18.237], [5.897, 6.451, 21.672], [1.684, 5.598, 17.727], [0.652, 5.034, 22.154], [2.4, 3.917, 21.873], [7.651, 8.84, 23.694], [0.65, 3.596, 23.689], [7.702, 10.325, 20.071], [9.4, 7.695, 23.263], [8.237, 2.096, 14.679], [5.635, 7.315, 18.108], [0.513, 7.799, 19.458], [6.316, 10.437, 17.822], [4.156, 0.268, 20.058], [9.405, 6.459, 19.437], [4.15, 10.286, 22.17], [0.82, 0.123, 19.969], [9.403, 6.447, 21.676], [0.644, 3.698, 17.68], [7.651, 10.287, 22.173], [5.902, 3.922, 21.875], [7.652, 1.154, 23.647], [2.401, 2.449, 23.271], [0.65, 10.286, 22.171], [9.404, 3.917, 21.871], [7.654, 5.034, 22.152], [0.654, 1.152, 23.647], [4.148, 8.838, 23.691], [9.323, 0.986, 19.568], [4.152, 1.152, 23.646], [3.455, 0.592, 15.083], [4.02, 5.382, 19.996], [9.939, 0.007, 17.86], [7.696, 5.256, 19.965], [5.901, 9.176, 21.883], [7.654, 3.596, 23.685], [5.901, 1.203, 21.688], [5.9, 7.694, 23.261], [4.447, 4.953, 17.529], [7.054, 8.591, 17.035], [7.54, 4.491, 14.648], [4.15, 5.033, 22.154], [2.399, 9.172, 21.88], [8.315, 7.67, 18.307], [9.401, 1.198, 21.69], [0.641, 5.275, 20.066], [7.648, 6.399, 23.625], [4.891, 9.09, 16.374], [1.711, 1.598, 14.815], [6.828, 4.33, 17.724], [2.57, 0.206, 17.851], [4.15, 3.594, 23.687], [9.228, 0.974, 16.011], [4.424, 0.429, 16.872], [5.79, 5.585, 18.984], [7.557, 6.746, 12.97], [6.78, 7.476, 15.412], [4.777, 1.508, 14.023], [0.696, 5.483, 15.444], [2.638, 5.982, 13.284], [8.494, 3.707, 13.271], [4.085, 7.625, 17.079], [2.249, 2.907, 18.918], [4.966, 7.409, 13.408], [2.515, 1.15, 19.691], [4.825, 2.081, 18.251], [3.648, 3.388, 17.699], [1.103, 5.164, 13.689], [9.972, 7.842, 13.481], [9.539, 4.974, 17.993], [10.102, 8.779, 15.023], [5.507, 1.917, 15.702], [9.804, 5.276, 12.991], [10.083, 2.752, 19.087], [4.007, 2.952, 13.3], [8.286, 3.7, 18.749]]}, "structure_after_r2SCAN": {"cell_angstrom": [10.5, 10.5, 29.0], "elements": "O Si O Si O O Si Si O Si O Si O O O O Si O O O O Si Si O O O Si O O O O O Si O O O O Si O O O O Si O O Si Si Si O O O Si O O Si O O O O O O Si Si O O O O O Si Si Si Si O Hf O O Hf O O O Hf Hf O O O Hf O Hf O Hf O O Hf O O O O Hf O O O O O Hf Hf O O Hf Hf O O Hf Hf O Hf O O Hf O O O O O O O O Hf O Hf O Hf O O O O O O Hf O O O Hf Hf Hf O O Ga O O Ti Ga O O Ga O Ti Ga O O Ga O O O O Ga", "tags": "001110000111110001010111100110010101011101101011111100110110000000000011112222222112121111212222121111112121222222222121111222211122121211112111111111111111111111111", "positions_angstrom": [[10.264, 2.8, 5.583], [2.263, 7.018, 7.128], [5.091, 5.162, 12.237], [6.916, 10.346, 12.235], [3.605, 6.898, 11.081], [3.798, 2.827, 8.372], [10.419, 5.594, 7.623], [8.931, 3.667, 6.092], [3.517, 6.931, 6.124], [6.098, 4.605, 11.129], [4.411, 1.048, 10.244], [4.109, 2.59, 9.922], [9.764, 2.46, 12.489], [3.929, 9.082, 9.89], [2.628, 7.058, 8.708], [5.298, 7.05, 7.948], [6.586, 6.3, 8.54], [6.992, 9.209, 13.381], [7.691, 7.498, 8.606], [9.197, 6.824, 10.909], [1.378, 5.684, 6.944], [6.561, 7.689, 13.773], [4.063, 6.377, 12.529], [8.365, 0.39, 11.806], [0.299, 0.473, 10.953], [4.754, 1.205, 6.431], [3.985, 2.627, 6.768], [6.239, 9.696, 10.92], [3.102, 6.988, 15.696], [5.816, 10.239, 8.402], [1.142, 0.468, 6.213], [1.534, 3.427, 13.376], [9.658, 3.0, 8.653], [7.703, 2.457, 19.646], [2.437, 2.69, 6.22], [2.704, 3.094, 16.16], [10.167, 6.987, 8.399], [9.156, 6.763, 12.531], [5.43, 3.41, 10.3], [0.445, 0.074, 14.918], [7.506, 3.908, 5.306], [1.485, 8.508, 10.685], [5.113, 10.143, 9.874], [3.308, 9.922, 7.523], [9.122, 2.285, 9.982], [5.055, 7.336, 6.361], [0.473, 9.636, 10.071], [9.084, 7.569, 9.458], [6.468, 5.758, 10.055], [6.045, 1.057, 12.779], [9.467, 9.083, 9.818], [2.668, 2.691, 12.401], [1.452, 8.335, 6.619], [1.031, 9.946, 8.62], [2.884, 7.894, 10.075], [2.823, 3.052, 10.835], [5.306, 8.948, 6.137], [2.208, 1.198, 12.812], [7.429, 3.996, 11.861], [5.923, 6.235, 5.495], [10.247, 4.506, 8.805], [1.723, 9.815, 7.198], [6.281, 4.722, 6.067], [6.855, 5.044, 7.556], [4.933, 3.802, 6.139], [8.547, 2.899, 7.475], [9.44, 5.187, 6.402], [0.447, 2.175, 8.068], [0.943, 2.064, 6.498], [4.836, 10.209, 7.096], [1.643, 6.59, 16.187], [9.515, 1.402, 11.302], [0.269, 2.472, 16.016], [7.075, 3.252, 15.899], [0.788, 6.505, 23.468], [0.783, 8.947, 23.529], [9.537, 2.559, 23.106], [2.534, 6.554, 21.509], [4.283, 6.504, 23.466], [2.535, 1.307, 21.525], [2.534, 7.8, 23.098], [2.353, 6.527, 19.448], [8.635, 9.542, 15.721], [9.534, 9.279, 21.716], [8.306, 2.238, 17.161], [6.036, 2.559, 23.107], [0.751, 8.039, 16.349], [6.208, 1.108, 19.417], [2.936, 8.096, 18.264], [1.183, 9.387, 18.078], [6.031, 6.558, 21.508], [1.815, 5.69, 17.59], [0.787, 5.142, 21.991], [2.534, 4.025, 21.71], [7.785, 8.947, 23.531], [0.785, 3.704, 23.526], [7.83, 10.438, 19.91], [9.534, 7.803, 23.099], [8.237, 2.107, 14.57], [5.732, 7.414, 18.0], [0.64, 7.891, 19.315], [6.428, 10.526, 17.684], [4.277, 0.378, 19.884], [9.531, 6.544, 19.272], [4.285, 10.394, 22.007], [0.946, 0.216, 19.818], [9.537, 6.555, 21.512], [0.776, 3.79, 17.484], [7.786, 10.395, 22.009], [6.036, 4.029, 21.712], [7.786, 1.262, 23.484], [2.535, 2.557, 23.107], [0.785, 10.394, 22.008], [9.538, 4.025, 21.708], [7.788, 5.141, 21.988], [0.788, 1.26, 23.484], [4.283, 8.945, 23.527], [9.449, 1.09, 19.411], [4.286, 1.259, 23.483], [3.511, 0.64, 15.002], [4.147, 5.462, 19.838], [10.04, 0.073, 17.72], [7.833, 5.358, 19.816], [6.036, 9.283, 21.72], [7.788, 3.704, 23.522], [6.035, 1.311, 21.525], [6.034, 7.801, 23.098], [4.569, 5.07, 17.368], [7.145, 8.666, 16.921], [7.697, 4.542, 14.598], [4.284, 5.141, 21.99], [2.534, 9.28, 21.716], [8.418, 7.757, 18.181], [9.536, 1.306, 21.526], [0.777, 5.375, 19.909], [7.783, 6.507, 23.462], [4.993, 9.172, 16.234], [1.772, 1.641, 14.716], [6.943, 4.411, 17.603], [2.659, 0.306, 17.708], [4.284, 3.702, 23.523], [9.289, 1.025, 15.885], [4.522, 0.496, 16.768], [5.919, 5.682, 18.849], [7.592, 6.754, 12.923], [6.831, 7.483, 15.354], [4.811, 1.537, 13.92], [0.792, 5.51, 15.356], [2.685, 5.99, 13.234], [8.556, 3.701, 13.206], [4.208, 7.682, 16.914], [2.364, 3.001, 18.768], [5.009, 7.427, 13.361], [2.627, 1.245, 19.525], [4.945, 2.202, 18.11], [3.761, 3.503, 17.54], [1.139, 5.189, 13.588], [10.016, 7.849, 13.398], [9.67, 5.07, 17.825], [10.175, 8.83, 14.902], [5.544, 2.004, 15.59], [9.848, 5.284, 12.921], [10.2, 2.845, 18.886], [4.031, 2.975, 13.216], [8.426, 3.793, 18.585]]}, "run_times": ["melt and quench of 2 cells with the learned potential PET-MAD, 64 runs (165 atoms): 2,139 to 5,651 s each on 4 vCPUs (AMD EPYC, Intel Xeon).", "r²SCAN relaxation, 128 runs (165 atoms): 107 to 778 s each on 16 vCPUs (AMD EPYC, Intel Xeon).", "HSE06 single point, 4 runs (165 atoms): 545 to 797 s each on 16 vCPUs (AMD EPYC)."]}